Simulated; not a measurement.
{"series": "Ions by the loss of Me from MMe(NEtMe), in the gas", "what_changes": "the central atom, M", "about": "These values are gathered from the members' own records, and the series may have further members that aren't given here. A pair of members is compared in the methods that have both. The methods disagree on it if two put it in opposite orders, each by more than any stated margin, and it's otherwise too close to tell if one is within that margin. Signs are counted likewise. A percentage is null where the mean size is within the margin. Agreement between methods doesn't show that they're right.", "quantities": [{"quantity": "the threshold at 0 K of dissociative attachment, with the electron on what is lost, in eV", "methods_and_checks": ["A threshold is the least energy that an electron has to bring for the parts at rest, with no barrier or resonance calculated, and a negative one means that the step gives out energy. Single points in PySCF, in a triple-zeta basis with diffuse functions (quadruple zeta for CCSD(T)), on ωB97X-D3(BJ) structures, with a shared spin–orbit shift and, unless the value is vertical, zero-point energy. A member may never have been made. Each ion has the lowest form that any start reached. Other isomers weren't searched for, and may lie lower. Thresholds of attachment aren't checked against measurements."], "members": [{"member": "e⁻ + ZnMe(NEtMe) → Zn(NEtMe) + CH3⁻", "ωB97M-V": 3.24, "PBE0-D3(BJ)": 3.24, "r²SCAN-D4": 3.18, "B2GP-PLYP-D3(BJ)": 3.24, "CCSD(T)": 3.29}, {"member": "e⁻ + BMe(NEtMe) → B(NEtMe) + CH3⁻", "ωB97M-V": 2.77, "PBE0-D3(BJ)": 3.22, "r²SCAN-D4": 3.21, "B2GP-PLYP-D3(BJ)": 2.97, "CCSD(T)": 2.76}, {"member": "e⁻ + AlMe(NEtMe) → Al(NEtMe) + CH3⁻", "ωB97M-V": 1.48, "PBE0-D3(BJ)": 1.81, "r²SCAN-D4": 1.89, "B2GP-PLYP-D3(BJ)": 1.68, "CCSD(T)": 1.58}, {"member": "e⁻ + InMe(NEtMe) → In(NEtMe) + CH3⁻", "ωB97M-V": 0.77, "PBE0-D3(BJ)": 0.87, "r²SCAN-D4": 0.87, "B2GP-PLYP-D3(BJ)": 0.72, "CCSD(T)": 0.69}], "agreement": {"margin": 0.05, "all methods": {"on_each_member's_sign": {"agree": 4, "disagree": 0}, "on_each_pair's_order": {"agree": 5, "disagree": 0, "too_close_to_tell": 1}}, "PBE0-D3(BJ) against ωB97M-V": {"on_each_member's_sign": {"agree": 4, "disagree": 0}, "on_each_pair's_order": {"agree": 5, "disagree": 0, "too_close_to_tell": 1}, "mean_difference": 0.22, "mean_absolute_difference_as_percent_of_the_mean_size": 10.7, "mean_absolute_difference_in_changes_between_members_as_percent_of_their_mean_size": 18.2}, "r²SCAN-D4 against ωB97M-V": {"on_each_member's_sign": {"agree": 4, "disagree": 0}, "on_each_pair's_order": {"agree": 5, "disagree": 0, "too_close_to_tell": 1}, "mean_difference": 0.222, "mean_absolute_difference_as_percent_of_the_mean_size": 12.2, "mean_absolute_difference_in_changes_between_members_as_percent_of_their_mean_size": 20.8}, "B2GP-PLYP-D3(BJ) against ωB97M-V": {"on_each_member's_sign": {"agree": 4, "disagree": 0}, "on_each_pair's_order": {"agree": 6, "disagree": 0}, "mean_difference": 0.0875, "mean_absolute_difference_as_percent_of_the_mean_size": 5.4, "mean_absolute_difference_in_changes_between_members_as_percent_of_their_mean_size": 10.9}, "CCSD(T) against ωB97M-V": {"on_each_member's_sign": {"agree": 4, "disagree": 0}, "on_each_pair's_order": {"agree": 6, "disagree": 0}, "mean_difference": 0.015, "mean_absolute_difference_as_percent_of_the_mean_size": 2.9, "mean_absolute_difference_in_changes_between_members_as_percent_of_their_mean_size": 6.9}}}, {"quantity": "the threshold at 0 K of dissociative ionisation, in eV", "methods_and_checks": ["A threshold is the least energy that an electron has to bring for the parts at rest, with no barrier or resonance calculated, and a negative one means that the step gives out energy. Single points in PySCF, in a triple-zeta basis with diffuse functions (quadruple zeta for CCSD(T)), on ωB97X-D3(BJ) structures, with a shared spin–orbit shift and, unless the value is vertical, zero-point energy. A member may never have been made. Each ion has the lowest form that any start reached. Other isomers weren't searched for, and may lie lower. The check that follows covers only the members that are marked as within it. On 16 measured thresholds of dissociative ionisation (of halomethanes, three hydrides and three carbonyls), ωB97M-V is off by a mean of 0.25 eV (2.1%), which passes the limit of 3% that was set beforehand, as do its trends."], "members": [{"member": "e⁻ + ZnMe(NEtMe) → Zn(NEtMe)⁺ + CH3 + 2 e⁻", "note": "In ωB97M-V the form found of Zn(NEtMe)⁺ lies 1.65 eV above Zn and NEtMe⁺ (rearranged), so it's at best metastable, and a loose complex of those would be lower.", "ωB97M-V": 10.48, "PBE0-D3(BJ)": 10.21, "r²SCAN-D4": 10.1, "B2GP-PLYP-D3(BJ)": 10.36, "CCSD(T)": 10.64}, {"member": "e⁻ + BMe(NEtMe) → B(NEtMe)⁺ + CH3 + 2 e⁻", "ωB97M-V": 10.93, "PBE0-D3(BJ)": 10.87, "r²SCAN-D4": 10.71, "B2GP-PLYP-D3(BJ)": 10.88, "CCSD(T)": 10.96}, {"member": "e⁻ + AlMe(NEtMe) → Al(NEtMe)⁺ + CH3 + 2 e⁻", "ωB97M-V": 9.15, "PBE0-D3(BJ)": 9.33, "r²SCAN-D4": 9.37, "B2GP-PLYP-D3(BJ)": 9.34, "CCSD(T)": 9.46}, {"member": "e⁻ + InMe(NEtMe) → In(NEtMe)⁺ + CH3 + 2 e⁻", "ωB97M-V": 7.63, "PBE0-D3(BJ)": 7.49, "r²SCAN-D4": 7.46, "B2GP-PLYP-D3(BJ)": 7.49, "CCSD(T)": 7.66}], "agreement": {"margin": 0.05, "all methods": {"on_each_member's_sign": {"agree": 4, "disagree": 0}, "on_each_pair's_order": {"agree": 6, "disagree": 0}}, "PBE0-D3(BJ) against ωB97M-V": {"on_each_member's_sign": {"agree": 4, "disagree": 0}, "on_each_pair's_order": {"agree": 6, "disagree": 0}, "mean_difference": -0.0725, "mean_absolute_difference_as_percent_of_the_mean_size": 1.7, "mean_absolute_difference_in_changes_between_members_as_percent_of_their_mean_size": 12.7}, "r²SCAN-D4 against ωB97M-V": {"on_each_member's_sign": {"agree": 4, "disagree": 0}, "on_each_pair's_order": {"agree": 6, "disagree": 0}, "mean_difference": -0.138, "mean_absolute_difference_as_percent_of_the_mean_size": 2.6, "mean_absolute_difference_in_changes_between_members_as_percent_of_their_mean_size": 16.5}, "B2GP-PLYP-D3(BJ) against ωB97M-V": {"on_each_member's_sign": {"agree": 4, "disagree": 0}, "on_each_pair's_order": {"agree": 6, "disagree": 0}, "mean_difference": -0.03, "mean_absolute_difference_as_percent_of_the_mean_size": 1.3, "mean_absolute_difference_in_changes_between_members_as_percent_of_their_mean_size": 9.4}, "CCSD(T) against ωB97M-V": {"on_each_member's_sign": {"agree": 4, "disagree": 0}, "on_each_pair's_order": {"agree": 6, "disagree": 0}, "mean_difference": 0.133, "mean_absolute_difference_as_percent_of_the_mean_size": 1.4, "mean_absolute_difference_in_changes_between_members_as_percent_of_their_mean_size": 8.6}}}, {"quantity": "the threshold at 0 K of dissociative attachment, with the electron on what remains, in eV", "methods_and_checks": ["A threshold is the least energy that an electron has to bring for the parts at rest, with no barrier or resonance calculated, and a negative one means that the step gives out energy. Single points in PySCF, in a triple-zeta basis with diffuse functions (quadruple zeta for CCSD(T)), on ωB97X-D3(BJ) structures, with a shared spin–orbit shift and, unless the value is vertical, zero-point energy. A member may never have been made. Each ion has the lowest form that any start reached. Other isomers weren't searched for, and may lie lower. Thresholds of attachment aren't checked against measurements."], "members": [{"member": "e⁻ + ZnMe(NEtMe) → Zn(NEtMe)⁻ + CH3", "ωB97M-V": 1.91, "PBE0-D3(BJ)": 1.86, "r²SCAN-D4": 1.73, "B2GP-PLYP-D3(BJ)": 1.88, "CCSD(T)": 1.97}, {"member": "e⁻ + InMe(NEtMe) → In(NEtMe)⁻ + CH3", "ωB97M-V": 0.73, "PBE0-D3(BJ)": 0.6, "r²SCAN-D4": 0.48, "B2GP-PLYP-D3(BJ)": 0.6, "CCSD(T)": 0.62}], "agreement": {"margin": 0.05, "all methods": {"on_each_member's_sign": {"agree": 2, "disagree": 0}, "on_each_pair's_order": {"agree": 1, "disagree": 0}}, "PBE0-D3(BJ) against ωB97M-V": {"on_each_member's_sign": {"agree": 2, "disagree": 0}, "on_each_pair's_order": {"agree": 1, "disagree": 0}, "mean_difference": -0.09, "mean_absolute_difference_as_percent_of_the_mean_size": 6.8, "mean_absolute_difference_in_changes_between_members_as_percent_of_their_mean_size": 6.8}, "r²SCAN-D4 against ωB97M-V": {"on_each_member's_sign": {"agree": 2, "disagree": 0}, "on_each_pair's_order": {"agree": 1, "disagree": 0}, "mean_difference": -0.215, "mean_absolute_difference_as_percent_of_the_mean_size": 16.3, "mean_absolute_difference_in_changes_between_members_as_percent_of_their_mean_size": 5.9}, "B2GP-PLYP-D3(BJ) against ωB97M-V": {"on_each_member's_sign": {"agree": 2, "disagree": 0}, "on_each_pair's_order": {"agree": 1, "disagree": 0}, "mean_difference": -0.08, "mean_absolute_difference_as_percent_of_the_mean_size": 6.1, "mean_absolute_difference_in_changes_between_members_as_percent_of_their_mean_size": 8.5}, "CCSD(T) against ωB97M-V": {"on_each_member's_sign": {"agree": 2, "disagree": 0}, "on_each_pair's_order": {"agree": 1, "disagree": 0}, "mean_difference": -0.025, "mean_absolute_difference_as_percent_of_the_mean_size": 6.4, "mean_absolute_difference_in_changes_between_members_as_percent_of_their_mean_size": 14.4}}}]}